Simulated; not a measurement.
{"formula": "NbRuGa", "space_group": "P-62m", "property": "Bader charges", "method": {"name": "r²SCAN, with Bader's analysis of the density", "program": "our DFT code", "known_error": "In our tests on over 100 crystals, our DFT code's and VASP's mean charges of an element differed by 0.01 e in the median, and by about 0.3 e at most, in perchlorates, where our DFT code's match a calculation with all the electrons."}, "notes": ["Sites are numbered by element in the order of the structure's list, and are given only where an element's atoms differ by 0.05 e or more.", "A Bader charge is not an oxidation state: in a salt it's usually smaller, and in an alloy it also counts how the atoms share the space.", "Our own script averages the atoms' charges, and gives any maximum of the density on a bond between two like atoms of a non-metal or metalloid to those atoms.", "Electrons between the atoms, as in an electride, count as an atom's unless the density has a maximum there."], "structure": {"cell": {"a": 7.244, "c": 3.059}, "sites": [["Nb", "3f", 0.3762, 0, 0], ["Ru", "1a", 0, 0, 0], ["Ru", "2d", "1/3", "2/3", 0.5], ["Ga", "3g", 0.7127, 0, 0.5]], "relaxed_in": "r²SCAN", "starting_structure": "a calculated one from the Alexandria database"}, "values": {"mean_charges_e": {"Nb": 1.16, "Ru": -1.15, "Ga": -0.02}, "charges_of_unlike_sites_e": {"Ru1": -0.98, "Ru2": -1.23}, "mean_basin_volumes_Å3": {"Nb": 13.9, "Ru": 18.6, "Ga": 13.9}}, "ground_state": {"method": "r²SCAN", "program": "our DFT code", "energy_above_hull_meV_per_atom": 96, "magnetic_order": "none"}, "run_times": {"this_property": ["Our DFT code, r²SCAN single point with Bader charges (9 atoms, 784 k-points): 32 s on 4 vCPUs (AMD EPYC)."]}}